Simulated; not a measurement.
{"formula": "HfNb", "space_group": "P4/nmm", "property": "electric field gradients and quadrupole couplings", "method": {"name": "r²SCAN", "program": "dft", "known_error": "In our tests on 74 crystals, 83 quadrupole couplings of various elements lay typically 10% from the measured ones, and within 25% four times in five, though small ones can be far off."}, "notes": ["The gradients are for atoms at rest. Vzz is the tensor's principal value of largest size. A coupling is the size of eQVzz/h, for the isotope's tabulated quadrupole moment Q (Stone, IAEA, INDC(NDS)-0833, 2021).", "Spin–orbit coupling is left out, which can move the gradients at and beside Hf. In our tests it moved some heavy elements' by next to nothing, and Bi's in Bi₂Se₃ by over half."], "caution": "Some of these results are doubtful; see the notes after them.", "values": {"sites": {"Hf": {"Vzz_1e21_V_per_m2": -1.03, "asymmetry": 0.0, "isotope": "177Hf", "quadrupole_coupling_size_MHz": 84.3, "highest_NQR_line_MHz": 18.1}, "Nb": {"Vzz_1e21_V_per_m2": 4.1, "asymmetry": 0.0, "Vzz_axis": "along c", "isotope": "93Nb", "quadrupole_coupling_size_MHz": 31.7, "highest_NQR_line_MHz": 5.29}}}, "structure": {"origin_choice": 2, "cell": {"a": 3.368, "c": 7.097}, "sites": [["Hf", "2c", 0.25, 0.25, 0.1447], ["Nb", "2c", 0.25, 0.25, 0.6018]], "relaxed_in": "r²SCAN", "starting_structure": "a calculated one from the Alexandria database"}, "ground_state": {"method": "r²SCAN", "program": "dft", "energy_above_hull_meV_per_atom": 53, "magnetic_order": "none"}, "notes_on_the_results": {"notes": ["By Löwdin's projections, Nb's d orbitals hold 4.45 electrons, and dxy + dx²−y² − (dxz + dyz)/2 − dz² is +0.06, with z along the axis of Vzz. These counts move charge from anions to cations, so they compare only between sites with like neighbours, and to about 0.03 electron. A positive imbalance makes Vzz more positive, but uneven p orbitals, which aren't counted, often outweigh it.", "At Hf, a coarser mesh of k-points may change the gradient by up to a quarter, or by 0.04 × 10²¹ V/m² where it is small."]}, "run_times": {"this_property": ["r²SCAN single point with electric field gradients (4 atoms, 12,500 k-points): 17 s on 16 vCPUs (AMD EPYC).", "r²SCAN single point with electric field gradients (4 atoms, 4,624 k-points): 27 s on 4 vCPUs (AMD EPYC).", "r²SCAN single point (4 atoms, 2,700 k-points): 24 s on 4 vCPUs (AMD EPYC).", "Together these used 7.9 vCPU-minutes."]}}